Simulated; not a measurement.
{"formula": "Ti6Ni5Rh", "space_group": "C2/m", "property": "a calculation that gave no result", "of": {"calculation": "magnetocrystalline anisotropy", "settings": {"functional": "r2SCAN", "self-consistent": false}}, "method": {"name": "magnetocrystalline anisotropy, for the crystal as relaxed in r²SCAN", "program": "dft"}, "caution": "The crystal's structure or ground state is in some doubt; see the notes after the results.", "structure": {"cell": {"a": 13.391, "b": 5.649, "c": 4.518, "beta": 107.99}, "sites": [["Ti", "4g", 0, 0.2465, 0], ["Ti", "8j", 0.1729, 0.2486, 0.712], ["Ni", "2c", 0, 0, 0.5], ["Ni", "4i", 0.1608, 0, 0.2432], ["Ni", "4i", 0.3353, 0, 0.7585], ["Rh", "2d", 0, 0.5, 0.5]], "relaxed_in": "r²SCAN", "starting_structure": "a calculated one from the Alexandria database"}, "ground_state": {"method": "r²SCAN", "program": "dft", "energy_above_hull_meV_per_atom": 46, "magnetic_order": "ferromagnetic", "kind_of_order_is_decided_in_this_method": false}, "notes_on_the_results": {"notes": ["The anisotropy is not settled, since the spins' response to spin–orbit coupling could not be solved.", "The remaining notes are on the crystal's structure and ground state.", "The magnetic order is undecided, since the lowest states are too close to rank with confidence. DFT often gives a metal weak moments that the real one lacks, so this one's may not be real."]}, "run_times": {"this_calculation": ["r²SCAN single point with force-theorem magnetic anisotropy, stopped by an error (12 atoms, 243 k-points, spin-polarised): 96 s on 16 vCPUs (Intel Xeon)."]}}